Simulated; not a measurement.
{"formula": "ZnInAl", "space_group": "Pm", "property": "optical response and colour of a metal", "method": {"name": "r²SCAN", "program": "dft", "known_error": "In our tests on 21 metals, its reflectance near 633 nm missed the measured one by 4 percentage points in the median, but by 19 to 28 in copper, TiN and AuAl₂, and in an earlier test by 38 in VN."}, "notes": ["The spectrum is that of independent particles, without local fields or spin–orbit coupling. The free electrons' damping isn't calculated, but taken as 0.1 eV. The transitions between bands are smeared by 0.1 eV, and their lifetimes, which would smooth peaks and dips, are left out.", "A reflectance is a flat surface's at normal incidence, and the colour is that of its mirror reflection in daylight. They and ε are means over polarisations. The film is free-standing and has that mean ε, and the sunlight is AM1.5G. The sphere is far smaller than the wavelength, and a value for a range is a mean over photon energy. The dip is the lowest clear local minimum from 390 to 750 nm, and its place is only rough.", "The lowest plasmon is taken as the first energy at which ε₁ rises through zero with an ε₂ under 2, or under 5 if that zero is sharp. The strongest peak of energy loss can lie far higher. Over 8 eV ε₁ often grazes zero, so the plasmon can be many eV wide, and another zero could have counted. Its energy hasn't been tested against measurement."], "structure": {"cell": {"a": 5.052, "b": 4.02, "c": 6.041, "beta": 99.29}, "sites": [["Zn", "1a", 0, 0, 0], ["Zn", "1b", 0.2883, 0.5, 0.1844], ["In", "1a", 0.11, 0, 0.5226], ["In", "1b", 0.6368, 0.5, 0.6248], ["Al", "1a", 0.4854, 0, 0.9401], ["Al", "1b", 0.7848, 0.5, 0.1847]], "relaxed_in": "r²SCAN", "starting_structure": "a calculated one from the Alexandria database"}, "values": {"unscreened_plasma_energy_of_free_electrons_eV": 6.97, "least_unscreened_plasma_energy_over_polarisations_eV": 5.97, "polarisation_of_plasmon_and_onset": "in the direction in which the crystal conducts best", "lowest_plasmon_eV": 12.33, "interband_onset_eV": null, "reflectance_percent": {"450 nm": 80, "550 nm": 79, "633 nm": 77, "650 nm": 77}, "permittivity_at_633_nm": {"ε1": -28, "ε2": 38}, "dip_in_reflectance": {"wavelength_nm": 740, "reflectance_percent": 74}, "interband_ε2": {"0.5 eV": 99, "0.75 eV": 83, "1 eV": 74, "1.25 eV": 58, "1.5 eV": 42, "2 eV": 35, "3 eV": 12, "5 eV": 2.0}, "plasmonic_quality_−ε1/ε2_at_633_nm": 0.75, "colour_CIELAB": {"L*": 91, "a*": 0, "b*": -1, "C*": 1}, "sunlight_absorbed_by_an_opaque_piece_percent": 21, "daylight_through_a_10_nm_film_percent": 10, "width_of_hyperbolic_range_eV": 0.0, "absorption_of_a_small_sphere_in_water_um2_per_um3": {"400 to 700 nm": 6.2, "700 to 1350 nm": 2.3}, "mean_interband_ε2_from_800_to_2500_nm": 70}, "ground_state": {"method": "r²SCAN", "program": "dft", "energy_above_hull_meV_per_atom": 74, "magnetic_order": "none"}, "notes_on_the_results": {"notes": ["The free electrons' plasma energy is 6.97 eV (7.7 along b, 7.2 at 4° from c and 6.0 nearly perpendicular to the bc plane). The plasmon is given for light polarised in the direction in which the crystal conducts best. With the transitions between bands, the lowest plasmon lies at 12.33 eV, where that polarisation's ε₁ rises through zero and ε₂, with the free electrons' part, is 0.29.", "Up to 8 eV, the mean ε₂ of the transitions between bands has a local peak of 99 at 0.5 eV. For light polarised in the direction in which the crystal conducts best, the ε₂ of the transitions between bands is already over 1 at 0.3 eV, the lowest energy that is looked at, so no onset is given. A clear window, in which it stays under 1 just above the plasmon, is looked for only where the plasmon lies under 5 eV.", "At 633 nm, by axis, ε is −42 + 36i nearly perpendicular to the ab plane, −25 + 32i along b and −18 + 45i at 10° from a. Depending on the polarisation, the reflectance runs from 73 to 83%, a contrast of 10 points.", "The absorption of a small sphere of it in water has no strong, clear peak between 0.5 and 5 eV, but rises to 68 μm² per μm³ by 5 eV. The sphere's plasmon needs ε₁ near −3.5 and a small ε₂."]}, "run_times": {"this_property": ["r²SCAN single point with independent-particle optics (6 atoms, 480 k-points, 240-point k-mesh for the optics, 66 bands, k·p interpolation between the k-points): 93 s on 4 vCPUs (Intel Xeon)."]}}